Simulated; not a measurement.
{"formula": "TaCoRh2", "space_group": "P4/mmm", "property": "magnetic ordering temperature, exchange couplings and magnons", "method": {"name": "r²SCAN linear response, with a classical Monte Carlo", "program": "The DFT code and UppASD 6.0.2"}, "notes": ["The spins are turned slightly, with all the electrons free to relax, and the energy is mapped on E = −Σ J e·e over pairs of unit vectors, so a positive J favours parallel spins.", "The model leaves out anisotropy, which can hold a collinear order against a small gain.", "The Curie–Weiss temperature is much rougher than an ordering temperature, and can have the wrong sign where couplings compete.", "A coupling's neighbours are the number of such pairs that an atom of its first site has, on average.", "The values leave out spin–orbit coupling.", "The remaining notes are on the crystal's structure and ground state.", "r²SCAN puts the magnetic metals Cr, Fe and Co too low in energy beside many of their compounds, so one that has been made can seem unstable, most of all where that element is among its competing phases.", "r²SCAN can give a metal moments that are too large, or that the real one lacks, and can choose the wrong order."], "caution": "Some of these results are doubtful; see the notes after them.", "structure": {"cell": {"a": 3.866, "c": 3.713}, "sites": [["Ta", "1a", 0, 0, 0], ["Co", "1c", 0.5, 0.5, 0], ["Rh", "2e", 0, 0.5, 0.5]], "relaxed_in": "r²SCAN", "starting_structure": "a calculated one from the Alexandria database"}, "values": {"curie_temperature_K": null, "mean_field_temperature_K": null, "curie_weiss_temperature_K": 412, "model_keeps_the_order": false, "magnon_bandwidth_meV": null, "mean_spins_with_what_they_induce_μB": {"Co": 1.6}, "chief_couplings": [{"pair": "Co–Co", "distance_Å": 3.71, "neighbours": 2, "J_meV": 46.6}, {"pair": "Co–Co", "distance_Å": 3.87, "neighbours": 4, "J_meV": 7.1}, {"pair": "Co–Co", "distance_Å": 5.36, "neighbours": 8, "J_meV": -3.7}, {"pair": "Co–Co", "distance_Å": 5.47, "neighbours": 4, "J_meV": 3.6}, {"pair": "Co–Co", "distance_Å": 6.61, "neighbours": 8, "J_meV": 3.0}, {"pair": "Co–Co", "distance_Å": 7.73, "neighbours": 4, "J_meV": -3.3}]}, "ground_state": {"method": "r²SCAN", "program": "dft", "energy_above_hull_meV_per_atom": 12, "magnetic_order": "ferromagnetic"}, "notes_on_the_results": {"notes": ["In this calculation it is a metal. The moments on Ta (0.28 μB) and Rh (0.12 μB) count as induced, and not as spins. Induced moments are by Hirshfeld's partitioning.", "All of one atom's couplings add up to: Co +107 meV. The model fades them out between 12 and 24 Å, and each sum is of the faded ones, though the chief couplings are given whole.", "Cooled in UppASD, the model ends in another collinear order, 5.9 meV per spin below this order. That gain is 10.0% of the cooled state's energy. In that state the Co–Co pairs at 3.87 Å that are parallel in this order have a mean cosine of −1.00, and the Co–Co pairs at 5.36 Å that are parallel in this order have a mean cosine of −1.00.", "In a classical Monte Carlo (UppASD) the cooled state orders at 235 K, against 458 K in mean field. Since that state isn't the collinear order that was calculated, neither of its temperatures is given as a value. Couplings from small turns may not hold so far from the calculated order, so they suggest only that turning some spins would lower it.", "The response is on a k-mesh of 1,458 points, with a smearing of 0.1 eV.", "A metal's distant couplings converge slowly. In our test on 142 metals of up to 16 atoms, by the force theorem, a k-mesh 1.5 times as fine, with the couplings faded out by 36 Å, changed the mean-field temperature by a median 1%. It changed those stiffnesses and magnon speeds that we would give as values by a median 3%, and one in ten by over 14%, and it reversed the order's stability against small turns in 9 of the metals."]}, "run_times": {"this_property": ["r²SCAN single point (4 atoms, 250 k-points, spin-polarised, light settings): 5 s on 4 vCPUs (Intel Xeon).", "r²SCAN single point with exchange couplings (4 atoms, 1,458 k-points, spin-polarised): 4.7 min on 4 vCPUs (Intel Xeon).", "UppASD, classical Heisenberg Monte Carlo temperature scan with the model's ground state (1 spin and 522 couplings per cell, supercells of some thousands of spins): 11 min on 2 vCPUs (AMD EPYC).", "Together these used 41 vCPU-minutes."]}}